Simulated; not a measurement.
{"formula": "K2NaInF6", "space_group": "Fm-3m", "property": "lattice thermal conductivity", "of": {"temperature_K": 300}, "method": {"name": "harmonic phonons by finite displacements in r²SCAN", "program": "Our DFT code for the forces and phonopy 4.13 for the interpolation, with our own scripts for the force constants and sums", "known_error": "In our tests of r²SCAN, 11 of 136 crystals with a measured structure had an imaginary mode, and in 7 crystals whose lowest mode was at 20i to 73i cm⁻¹, VASP's lay within 9 cm⁻¹ of it."}, "notes": ["The remaining notes are on the crystal's structure and ground state.", "A real form can lie above another if it is made at high pressure or temperature. DFT can also misrank two forms, as r²SCAN puts rutile above anatase, and hcp Co above bcc.", "The gap of a halide in r²SCAN is typically 25 to 35% too narrow, by our tests."], "caution": "Some of these results are doubtful; see the notes after them.", "structure": {"cell": {"a": 8.539}, "sites": [["K", "8c", 0.25, 0.25, 0.25], ["Na", "4a", 0, 0, 0], ["In", "4b", 0.5, 0.5, 0.5], ["F", "24e", 0.258, 0, 0]], "relaxed_in": "r²SCAN", "starting_structure": "a calculated one from the Materials Project"}, "values": {"conductivity_W_per_m_K": null}, "ground_state": {"method": "r²SCAN", "program": "our DFT code", "energy_above_hull_meV_per_atom": 10, "magnetic_order": "none"}, "notes_on_the_results": {"notes": ["No conductivity was calculated, since the Boltzmann equation needs every phonon to be real.", "There are imaginary modes at 8 of the 8 wavevectors that were calculated. The lowest calculated mode is 78i cm⁻¹ at Γ. It has 100% of its kinetic energy on F. F moves furthest. So the crystal would distort at 0 K, unless zero-point motion prevents it. Heat can make such a structure stable, which harmonic phonons can't show.", "The remaining notes are on the crystal's structure and ground state.", "The crystal lies 10 meV per atom above another structure of this formula, one from OQMD in space group P2_1/c."]}, "run_times": {"this_property": ["Our DFT code, r²SCAN single point, 13 runs: from 6 s (10 atoms, 4×4×4 k-mesh) to 24 s (20 atoms, 32 k-points) on 4 vCPUs (AMD EPYC), summing to 3.6 min.", "Our DFT code, r²SCAN single point, 25 runs (40 atoms, 16 k-points): 10 to 14 s each on 16 vCPUs (AMD EPYC), summing to 5.2 min.", "Our DFT code, r²SCAN DFPT permittivity and Born charges with their ground state (10 atoms, 4×4×4 k-mesh, further k-points of its own for the field's response): 13 s on 4 vCPUs (Intel Xeon Platinum 8375C).", "phonopy, phonon spectrum and thermal properties from given force constants (10 atoms): 2 s on 4 vCPUs (AMD EPYC).", "phonopy, phonon density of states from given force constants (10 atoms): 3 s on 4 vCPUs (AMD EPYC).", "Together these used 99 vCPU-minutes."]}}